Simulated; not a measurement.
{"material": "amorphous Nb₅₀Zr₅₀ oxide", "nominal_atomic_percent": {"Nb": 15.38, "O": 69.23, "Zr": 15.38}, "how_its_cells_were_made": "The learned potential PET-MAD-S 1.6 cooled 6 melts of about 104 atoms (starting temperature 3700 to 4300 K) at 81 to 94 K/ps, with its pressure corrected to DFT's, to 45% of their starting temperature, and then to 300 K in a few ps. VASP, in r²SCAN+rVV10 without spin, then relaxed each glass's atoms and volume at 0 K. Springs kept the hot anions from pairing. So fast a quench leaves more disorder than a real glass has, and the composition may really crystallise or unmix.", "cell": "Number 5 of 6. One cell's values scatter about the glass's.", "atoms_in_the_cell": {"Nb": 16, "O": 72, "Zr": 16}, "structure": {"method": "A learned potential's quench, last relaxed in r²SCAN+rVV10 by our DFT code.", "cubic_cell_side_angstrom": 11.078, "positions_angstrom": {"Nb": [[10.27, 2.06, 2.42], [4.01, 5.33, 3.62], [0.16, 3.18, 5.6], [2.2, 8.13, 0.93], [4.32, 0.3, 5.24], [8.78, 1.58, 7.2], [7.78, 4.36, 4.84], [8.92, 5.17, 10.95], [7.94, 8.59, 10.84], [6.97, 0.54, 3.01], [11.06, 4.25, 8.62], [0.69, 7.92, 3.76], [3.74, 2.46, 10.71], [1.22, 0.11, 6.54], [4.19, 8.25, 8.87], [5.59, 6.35, 6.15]], "O": [[1.4, 4.44, 6.34], [0.62, 6.51, 2.64], [4.93, 9.7, 4.65], [8.41, 5.94, 4.07], [3.07, 0.79, 3.97], [2.56, 3.94, 10.96], [8.3, 8.28, 7.13], [10.34, 6.13, 0.44], [4.55, 10.19, 9.16], [3.83, 9.36, 1.11], [7.77, 9.93, 4.05], [3.42, 3.7, 4.54], [9.22, 5.03, 9.01], [2.88, 7.95, 7.66], [9.63, 1.6, 0.75], [8.53, 10.94, 6.36], [9.42, 8.87, 9.68], [3.61, 6.9, 2.02], [0.54, 9.9, 5.35], [7.8, 2.71, 6.13], [8.02, 6.8, 10.04], [2.49, 4.56, 2.4], [10.54, 1.17, 5.85], [1.0, 2.67, 8.76], [4.28, 6.72, 9.93], [6.17, 7.65, 2.48], [0.7, 2.67, 3.85], [5.42, 1.22, 10.36], [0.75, 10.72, 8.2], [4.12, 5.3, 6.86], [4.02, 2.16, 1.55], [2.48, 1.15, 10.51], [7.48, 10.56, 10.86], [6.98, 1.59, 1.43], [0.17, 7.92, 8.25], [7.89, 3.4, 10.83], [8.54, 8.41, 1.45], [7.16, 1.4, 8.42], [5.71, 5.02, 4.62], [9.7, 3.87, 4.8], [1.3, 7.09, 5.25], [10.13, 3.94, 2.08], [10.75, 3.86, 10.57], [6.01, 8.57, 10.54], [5.89, 10.3, 2.13], [7.13, 5.43, 6.57], [8.77, 1.23, 3.5], [5.76, 10.79, 6.78], [9.53, 1.49, 9.1], [7.62, 5.43, 1.23], [3.93, 2.65, 8.66], [1.94, 6.34, 0.26], [2.42, 8.75, 10.15], [1.8, 1.99, 6.28], [5.54, 7.92, 7.44], [4.12, 6.97, 4.57], [10.52, 5.82, 7.17], [0.48, 8.66, 0.77], [1.02, 2.39, 1.4], [5.17, 3.98, 10.9], [11.01, 0.32, 3.03], [5.83, 1.22, 4.19], [2.16, 8.81, 2.96], [7.26, 3.48, 3.32], [9.94, 8.58, 3.86], [4.6, 1.92, 6.39], [5.07, 4.9, 2.13], [6.68, 7.68, 5.06], [11.06, 10.96, 10.71], [10.1, 3.14, 7.22], [3.06, 10.75, 6.58], [1.49, 5.34, 8.78]], "Zr": [[0.74, 4.82, 1.19], [5.33, 10.36, 0.11], [7.99, 1.42, 10.42], [9.85, 10.66, 4.45], [1.35, 6.62, 7.2], [5.17, 0.96, 8.24], [4.56, 8.59, 2.95], [7.94, 7.73, 3.34], [2.58, 2.48, 2.92], [0.41, 9.33, 9.81], [3.87, 5.48, 0.4], [9.32, 7.11, 8.27], [3.26, 3.42, 6.84], [6.58, 3.72, 1.37], [0.44, 1.72, 10.48], [7.01, 9.38, 6.12]]}}, "density": {"method": "The volume that VASP's r²SCAN+rVV10 gave after the learned potential's quench.", "known_error": "It was 4% from the measured density (root mean square) in 45 oxide glasses and dense films.", "g_per_cm3": 5.01}, "thermal_conductivity": {"method": "Calculated by the harmonic theory of Allen and Feldman, in r²SCAN+rVV10 without spin, by our plane-wave PAW DFT code. That relaxed the cell's atoms again at its volume, to 0.003 eV/Å, and found its force constants by perturbation theory, at 500 eV and Γ. They were interpolated to 4×4×4 wavevectors, with the long-ranged forces of the Born charges. A mode's diffusivity sums its couplings to the others by the heat flux, and we gave that sum's delta function a Gaussian's standard deviation of 1.1 meV, which is four spacings of the lower half of the modes. The modes have Bose–Einstein statistics, and the structure is frozen at every temperature. Anharmonicity, the long free paths of sound waves, any electrons' heat and a film's interfaces are left out.", "known_error": "It usually reads low, and it failed its check on films. For about 55 bulk oxide glasses at room temperature, it gave a median 0.8 of the measured value, and 0.65 to 1.1 for eight in ten. About a quarter of those were measured as diffusivities, which we multiplied by our own heat capacities. For 19 oxide and nitride films the median was 0.8 too, but that range was 0.5 to 1.6, and it predicted the changes between one laboratory's films no better than assuming none. In–Zn and In–Ga–Zn oxides read 0.45 to 0.75, and no oxide of Hf or Zr could be checked. Other temperatures are nearly unchecked, and the cold values can be much lower still, as Si₃N₄'s was at 100 K.", "at_300_k_w_per_m_k": 0.898, "along_x_y_and_z_at_300_k_w_per_m_k": [0.857, 0.908, 0.928], "by_temperature_w_per_m_k": {"100 K": 0.435, "150 K": 0.611, "200 K": 0.739, "250 K": 0.831, "300 K": 0.898, "400 K": 0.983, "500 K": 1.03, "600 K": 1.06}}, "dielectric_response": {"method": "Perturbation theory in r²SCAN+rVV10 by our DFT code, on a shifted 2×2×2 mesh, with the ions' part from the harmonic modes at Γ. One soft mode can dominate that part in a cell.", "known_error": "These weren't themselves checked against measurements. In 356 oxide cells both constants were a median 2% above those of a method in VASP, whose static constant erred by about 25% against measured oxides. That one was 1.6 to 1.8 times too high for five of nine films with much La or Zr, and only 0.4 to 0.6 of the four highest measured constants, those of Nb₂O₅, SrTa₂O₆, LaLuO₃ and a bismuth borate.", "electronic_dielectric_constant": 4.71, "static_dielectric_constant": 23.0, "mean_born_charges_e": {"Nb": 5.92, "O": -2.52, "Zr": 5.43}}, "run_times": ["r²SCAN+rVV10 relaxation, perturbation theory with a field and Allen–Feldman sums in our DFT code (104 atoms): 565 s on 16 vCPUs (AMD EPYC)."]}